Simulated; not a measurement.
{"formula": "CuHg2NiF8", "space_group": "P-1", "property": "refractive index and optical absorption", "method": {"name": "r²SCAN+U by independent particles, moved to HSE06's gap, without excitons, local fields, phonons or spin–orbit coupling", "program": "dft", "known_error": "We have no test on magnets, and in our tests on 54 other crystals with direct gaps over 1.2 eV, it missed the refractive index measured below the gap by 3% on average."}, "notes": ["In a magnet one shift for all transitions is crude, and those within an ion's own shell, which colour many such crystals, are missing. If p, d or f levels of Hg form a band edge, spin–orbit coupling mixes them, which can brighten a weak or forbidden transition, though not one that parity forbids.", "Spin–orbit coupling, which is left out, narrows the band gap by an estimated 0.05 eV, and may move the onsets by as much.", "The onsets share the error of HSE06's gap. In our tests on 44 magnetic insulators of 3d metals, HSE06 missed the measured gap, mostly an edge of absorption, by 0.7 eV on average, and was usually too wide.", "The remaining notes are on the crystal's structure and ground state.", "r²SCAN+U can choose the wrong magnetic order, or give one to a crystal that really has none."], "caution": "The crystal's structure or ground state is in some doubt; see the notes after the results.", "structure": {"cell": {"a": 4.395, "b": 5.182, "c": 6.953, "alpha": 85.9, "beta": 89.45, "gamma": 86.06}, "sites": [["Cu", "1a", 0, 0, 0], ["Hg", "2i", 0.4105, 0.5197, 0.7411], ["Ni", "1b", 0, 0, 0.5], ["F", "2i", 0.1072, 0.2882, 0.3001], ["F", "2i", 0.1405, 0.1389, 0.7578], ["F", "2i", 0.3321, 0.7464, 0.0122], ["F", "2i", 0.369, 0.7745, 0.4637]], "relaxed_in": "r²SCAN+U (U = 2.4 eV on Ni)", "starting_structure": "a calculated one from the Alexandria database"}, "values": {"refractive_index_at_long_wavelengths": 1.7, "electronic_permittivity": 2.89, "refractive_index_at_589_nm": 1.73, "refractive_index_at_589_nm_by_polarisation": {"at 45° from b": 1.68, "at 26° from c": 1.75, "at 46° from b": 1.77}, "birefringence_at_long_wavelengths": 0.082, "birefringence_at_589_nm": 0.096, "abbe_number": 26, "onset_of_direct_absorption_at_1_per_μm_eV": 3.51, "onset_above_band_gap_eV": 0.33, "onset_of_direct_absorption_at_10_per_μm_eV": 4.68, "direct_absorption_at_589_nm_per_μm": 0, "efficiency_of_an_ideal_solar_cell_0.5_μm_thick_by_direct_absorption_percent": 1.2}, "ground_state": {"method": "r²SCAN+U", "program": "dft", "energy_above_hull_meV_per_atom": 53, "magnetic_order": "antiferromagnetic"}, "notes_on_the_results": {"notes": ["Every transition is moved up by 1.23 eV, which makes the least direct gap 3.18 eV, as in HSE06. That is also its band gap.", "The transition across r²SCAN+U's least direct gap is forbidden or nearly so: its Kane energy 2|p|²/m is under 0.01 eV. The first transition at that point whose mean Kane energy is 1 eV or more lies 2.40 eV higher.", "Direct absorption that is under 1 per μm, but can still matter in a thick piece, begins at the least direct gap of 3.18 eV.", "The polarisations' onsets lie close together: their spread, from where one reaches 1 per μm to where all do, is 0.07 eV.", "Up to 10 eV, the mean ε₂, smoothed by 0.1 eV, has peaks of 0.38 at 3.7 eV and 1.9 at 6.8 eV.", "Sunlight (AM1.5G) offers 1.1 mA/cm² above the band gap of 3.18 eV, of which a film 500 nm thick on a mirror, with no reflection at its front, absorbs 0.5. With only the radiative loss of a perfect absorber with that gap, a film's efficiency would be 1.2%.", "The remaining notes are on the crystal's structure and ground state.", "The crystal has moments on Cu, which has no U, and in our tests on such compounds the gap in r²SCAN+U was typically a third of HSE06's."]}, "run_times": {"this_property": ["HSE06 single point with band energies (24 atoms, 24 k-points, bands at 6 k-points, spin-polarised): 2.8 min on 16 vCPUs (Intel Xeon).", "r²SCAN+U single point with independent-particle optics (24 atoms, 126 k-points, 63-point k-mesh for the optics, 213 bands, k·p interpolation between the k-points, spin-polarised): 1.7 min on 16 vCPUs (Intel Xeon).", "r²SCAN+U single point with independent-particle optics (24 atoms, 126 k-points, 1 k-point for the optics, 44 empty bands, spin-polarised): 88 s on 16 vCPUs (Intel Xeon).", "Together these used 94 vCPU-minutes."]}}